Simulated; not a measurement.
{"material": "amorphous Fe₆₁B₂₀P₁₉", "nominal_atomic_percent": {"B": 20.0, "Fe": 61.0, "P": 19.0}, "how_its_cells_were_made": "The learned potential PET-OMat-S 1.0 cooled 4 melts of about 100 atoms (starting temperature 2200 to 2300 K) at 59 to 62 K/ps, with its pressure corrected to DFT's, to 45% of their starting temperature, and then to 300 K in a few ps. VASP, in r²SCAN at one k-point, with collinear spin from a ferromagnetic start, then relaxed each glass's atoms and volume at 0 K. So fast a quench leaves more disorder than a real glass has, and the composition may really crystallise or unmix.", "cell": "Number 1 of 3. One cell's values scatter about the glass's.", "atoms_in_the_cell": {"B": 19, "Fe": 60, "P": 19}, "structure": {"method": "A learned potential's quench, relaxed in r²SCAN by VASP.", "cubic_cell_side_angstrom": 10.084, "positions_angstrom": {"B": [[2.74, 3.34, 0.18], [3.72, 4.81, 0.63], [8.95, 2.9, 4.51], [6.3, 6.41, 1.52], [0.7, 5.07, 3.31], [1.19, 8.3, 0.14], [8.56, 7.27, 4.01], [8.95, 2.98, 8.24], [0.91, 9.27, 3.32], [4.58, 8.14, 9.77], [2.22, 0.4, 2.98], [10.04, 5.47, 6.42], [6.17, 7.78, 0.48], [3.65, 0.25, 4.26], [0.85, 5.63, 8.02], [7.32, 3.8, 8.28], [1.56, 3.47, 3.1], [8.11, 7.07, 8.24], [9.78, 6.94, 7.7]], "Fe": [[9.63, 1.51, 6.2], [2.75, 4.9, 3.93], [2.94, 9.45, 0.76], [0.59, 9.92, 1.32], [5.47, 3.66, 9.16], [0.55, 3.33, 9.86], [5.13, 6.03, 9.84], [4.12, 1.71, 0.11], [8.1, 0.14, 1.08], [3.96, 9.72, 8.57], [0.7, 3.8, 5.03], [6.43, 8.24, 8.64], [8.4, 9.37, 6.95], [0.64, 6.72, 4.57], [2.9, 8.59, 3.43], [9.26, 6.23, 2.33], [7.08, 4.51, 1.77], [1.77, 10.08, 5.15], [1.22, 0.41, 7.67], [6.89, 3.37, 3.93], [0.47, 1.54, 3.73], [9.56, 3.57, 2.55], [4.26, 0.65, 2.34], [1.65, 7.6, 8.35], [6.0, 10.08, 6.77], [3.01, 2.72, 8.09], [5.68, 9.83, 0.48], [7.34, 1.82, 7.78], [1.08, 7.61, 2.06], [7.8, 6.64, 0.11], [3.75, 0.99, 6.3], [1.67, 4.82, 1.43], [2.56, 4.99, 9.0], [0.38, 6.34, 9.95], [0.69, 3.6, 7.45], [8.39, 3.81, 6.38], [3.8, 3.21, 2.08], [6.86, 6.17, 3.63], [8.85, 5.06, 4.36], [9.44, 8.68, 9.05], [9.58, 1.19, 9.08], [0.42, 8.42, 6.4], [4.71, 5.88, 5.65], [1.73, 2.0, 1.62], [4.86, 5.27, 2.44], [4.1, 7.25, 7.84], [7.21, 8.82, 4.67], [8.34, 6.73, 6.08], [8.94, 5.1, 8.4], [8.2, 1.19, 3.64], [6.52, 5.67, 7.76], [2.17, 5.42, 6.47], [5.51, 1.16, 4.45], [7.2, 8.13, 2.28], [5.65, 3.32, 6.42], [2.85, 6.94, 0.26], [8.01, 2.9, 0.02], [4.6, 7.84, 1.77], [4.39, 8.7, 5.47], [2.84, 2.2, 4.1]], "P": [[2.94, 6.54, 2.52], [9.01, 4.79, 0.61], [2.88, 6.93, 5.0], [6.23, 7.72, 6.52], [7.5, 0.06, 9.04], [2.68, 8.91, 6.89], [4.27, 4.89, 7.58], [6.01, 2.51, 1.07], [4.54, 3.66, 4.43], [9.14, 8.19, 1.14], [5.08, 1.66, 8.1], [5.38, 7.72, 3.79], [6.78, 5.1, 5.52], [9.49, 9.52, 4.64], [7.32, 1.74, 5.64], [9.44, 1.72, 1.48], [1.95, 1.2, 9.62], [6.52, 0.11, 2.67], [1.85, 2.18, 6.12]]}}, "density": {"method": "The volume that VASP's r²SCAN gave after the learned potential's quench.", "known_error": "Against 31 measured amorphous metals it was 3% high on average, and its root-mean-square error in a change was 9%.", "g_per_cm3": 6.71}}